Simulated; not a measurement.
{"series": "As on Zn in ZnO", "what_changes": "the dopant's concentration, and with it the shape of its ordered array", "about": "These values are gathered from the members' own records, and the series may have further members that aren't given here. A pair of members is compared in the methods that have both. The methods disagree on it if two put it in opposite orders, each by more than any stated margin, and it's otherwise too close to tell if one is within that margin. Signs are counted likewise. A percentage is null where the mean size is within the margin. Agreement between methods doesn't show that they're right.", "quantities": [{"quantity": "free electrons for each dopant, with holes negative", "methods_and_checks": ["Plane-wave PAW calculations in VASP 6.6.1 (our patched build) of ordered supercells with the undoped lattice, on r²SCAN's structures (with rVV10 in a layered host), with no spin–orbit coupling. Our own script unfolds their bands onto the host's."], "members": [{"member": "1.39% of the Zn sites (5.9×10²⁰ cm⁻³)", "note": "It lowers its site's symmetry to the point group m. Another site or form lies close, and the other methods might prefer it.", "r²SCAN": 1.0, "TASK": 1.0, "LAK": 1.0}, {"member": "2.78% of the Zn sites (1.2×10²¹ cm⁻³)", "note": "It lowers its site's symmetry to the point group m. Another site or form lies close, and the other methods might prefer it.", "HSE06": 1.0, "r²SCAN": 1.0, "TASK": 1.0, "LAK": 1.0}, {"member": "6.25% of the Zn sites (2.6×10²¹ cm⁻³)", "note": "It lowers its site's symmetry to the point group m. In HSE06, r²SCAN, TASK and LAK its effect on the Fermi level is uncertain. In HSE06, r²SCAN, TASK and LAK it mixes so much with the band that its mass is rough.", "HSE06": 1.0, "r²SCAN": 1.0, "TASK": 1.0, "LAK": 1.0}], "agreement": {"margin": 0.15, "all methods": {"on_each_member's_sign": {"agree": 3, "disagree": 0}, "on_each_pair's_order": {"agree": 0, "disagree": 0, "too_close_to_tell": 3}}, "TASK against r²SCAN": {"on_each_member's_sign": {"agree": 3, "disagree": 0}, "on_each_pair's_order": {"agree": 0, "disagree": 0, "too_close_to_tell": 3}, "mean_difference": 0.0, "mean_absolute_difference_as_percent_of_the_mean_size": 0.0, "mean_absolute_difference_in_changes_between_members_as_percent_of_their_mean_size": null}, "LAK against r²SCAN": {"on_each_member's_sign": {"agree": 3, "disagree": 0}, "on_each_pair's_order": {"agree": 0, "disagree": 0, "too_close_to_tell": 3}, "mean_difference": 0.0, "mean_absolute_difference_as_percent_of_the_mean_size": 0.0, "mean_absolute_difference_in_changes_between_members_as_percent_of_their_mean_size": null}, "HSE06 against r²SCAN": {"on_each_member's_sign": {"agree": 2, "disagree": 0}, "on_each_pair's_order": {"agree": 0, "disagree": 0, "too_close_to_tell": 1}, "mean_difference": 0.0, "mean_absolute_difference_as_percent_of_the_mean_size": 0.0, "mean_absolute_difference_in_changes_between_members_as_percent_of_their_mean_size": null}}}, {"quantity": "the change in the gap between the host's band edges, at the undoped lattice, in eV", "methods_and_checks": ["Plane-wave PAW calculations in VASP 6.6.1 (our patched build) of ordered supercells with the undoped lattice, on r²SCAN's structures (with rVV10 in a layered host), with no spin–orbit coupling. Our own script unfolds their bands onto the host's. None of these functionals has the carriers' dynamical screening, which narrows a real doped crystal's gap, and only the hybrid has part of their exchange. The gap's narrowing by carriers missed our check: for Si in β-Ga₂O₃ and Zn in GaAs, HSE06 gave only about 12% of that inferred from measurements, and the meta-GGAs about 5%. For 11 isovalent dopants in tetrahedral hosts and In₂O₃, HSE06's change of gap, with the lattice free, always had the measured sign, and a median error of 0.02 eV, or 18% (15 to 34% in the meta-GGAs). It missed our check on the differences between one host's dopants. The array's shape matters. For 147 dopants in two shapes of cell, scaled to one concentration, r²SCAN's change of gap differed by a median of 0.012 eV (28% of it), and for one in ten by over 0.04 eV, or more than its own size. The edges are the host's own, at Γ and at Γ, and each is the mean of any states that the dopant splits, at one k-point of the cell. Its own states, a split-off one or another valley may lie further into the gap."], "members": [{"member": "1.39% of the Zn sites (5.9×10²⁰ cm⁻³)", "note": "It lowers its site's symmetry to the point group m. Another site or form lies close, and the other methods might prefer it.", "r²SCAN": 0.15, "TASK": 0.078, "LAK": 0.138}, {"member": "2.78% of the Zn sites (1.2×10²¹ cm⁻³)", "note": "It lowers its site's symmetry to the point group m. Another site or form lies close, and the other methods might prefer it.", "HSE06": 0.118, "r²SCAN": 0.277, "TASK": 0.16, "LAK": 0.261}, {"member": "6.25% of the Zn sites (2.6×10²¹ cm⁻³)", "note": "It lowers its site's symmetry to the point group m. In HSE06, r²SCAN, TASK and LAK its effect on the Fermi level is uncertain. In HSE06, r²SCAN, TASK and LAK it mixes so much with the band that its mass is rough.", "HSE06": 0.274, "r²SCAN": 0.505, "TASK": 0.361, "LAK": 0.494}], "agreement": {"margin": 0.01, "all methods": {"on_each_member's_sign": {"agree": 3, "disagree": 0}, "on_each_pair's_order": {"agree": 3, "disagree": 0}}, "TASK against r²SCAN": {"on_each_member's_sign": {"agree": 3, "disagree": 0}, "on_each_pair's_order": {"agree": 3, "disagree": 0}, "mean_difference": -0.111, "mean_absolute_difference_as_percent_of_the_mean_size": 35.7, "mean_absolute_difference_in_changes_between_members_as_percent_of_their_mean_size": 20.3}, "LAK against r²SCAN": {"on_each_member's_sign": {"agree": 3, "disagree": 0}, "on_each_pair's_order": {"agree": 3, "disagree": 0}, "mean_difference": -0.013, "mean_absolute_difference_as_percent_of_the_mean_size": 4.2, "mean_absolute_difference_in_changes_between_members_as_percent_of_their_mean_size": 1.4}, "HSE06 against r²SCAN": {"on_each_member's_sign": {"agree": 2, "disagree": 0}, "on_each_pair's_order": {"agree": 1, "disagree": 0}, "mean_difference": -0.195, "mean_absolute_difference_as_percent_of_the_mean_size": 49.9, "mean_absolute_difference_in_changes_between_members_as_percent_of_their_mean_size": 31.6}}}, {"quantity": "the change in the gap once the lattice is free, in eV", "methods_and_checks": ["Plane-wave PAW calculations in VASP 6.6.1 (our patched build) of ordered supercells with the undoped lattice, on r²SCAN's structures (with rVV10 in a layered host), with no spin–orbit coupling. Our own script unfolds their bands onto the host's. None of these functionals has the carriers' dynamical screening, which narrows a real doped crystal's gap, and only the hybrid has part of their exchange. The gap's narrowing by carriers missed our check: for Si in β-Ga₂O₃ and Zn in GaAs, HSE06 gave only about 12% of that inferred from measurements, and the meta-GGAs about 5%. For 11 isovalent dopants in tetrahedral hosts and In₂O₃, HSE06's change of gap, with the lattice free, always had the measured sign, and a median error of 0.02 eV, or 18% (15 to 34% in the meta-GGAs). It missed our check on the differences between one host's dopants. The array's shape matters. For 147 dopants in two shapes of cell, scaled to one concentration, r²SCAN's change of gap differed by a median of 0.012 eV (28% of it), and for one in ten by over 0.04 eV, or more than its own size. The edges are the host's own, at Γ and at Γ, and each is the mean of any states that the dopant splits, at one k-point of the cell. Its own states, a split-off one or another valley may lie further into the gap. To that is added the undoped host's change of gap, in r²SCAN, under the strain that would free the doped cell."], "members": [{"member": "1.39% of the Zn sites (5.9×10²⁰ cm⁻³)", "note": "It lowers its site's symmetry to the point group m. Another site or form lies close, and the other methods might prefer it.", "r²SCAN": 0.143, "TASK": 0.072, "LAK": 0.132}, {"member": "2.78% of the Zn sites (1.2×10²¹ cm⁻³)", "note": "It lowers its site's symmetry to the point group m. Another site or form lies close, and the other methods might prefer it.", "HSE06": 0.106, "r²SCAN": 0.264, "TASK": 0.148, "LAK": 0.249}, {"member": "6.25% of the Zn sites (2.6×10²¹ cm⁻³)", "note": "It lowers its site's symmetry to the point group m. In HSE06, r²SCAN, TASK and LAK its effect on the Fermi level is uncertain. In HSE06, r²SCAN, TASK and LAK it mixes so much with the band that its mass is rough.", "HSE06": 0.27, "r²SCAN": 0.501, "TASK": 0.357, "LAK": 0.49}], "agreement": {"margin": 0.01, "all methods": {"on_each_member's_sign": {"agree": 3, "disagree": 0}, "on_each_pair's_order": {"agree": 3, "disagree": 0}}, "TASK against r²SCAN": {"on_each_member's_sign": {"agree": 3, "disagree": 0}, "on_each_pair's_order": {"agree": 3, "disagree": 0}, "mean_difference": -0.11, "mean_absolute_difference_as_percent_of_the_mean_size": 36.5, "mean_absolute_difference_in_changes_between_members_as_percent_of_their_mean_size": 20.4}, "LAK against r²SCAN": {"on_each_member's_sign": {"agree": 3, "disagree": 0}, "on_each_pair's_order": {"agree": 3, "disagree": 0}, "mean_difference": -0.0123, "mean_absolute_difference_as_percent_of_the_mean_size": 4.1, "mean_absolute_difference_in_changes_between_members_as_percent_of_their_mean_size": 1.1}, "HSE06 against r²SCAN": {"on_each_member's_sign": {"agree": 2, "disagree": 0}, "on_each_pair's_order": {"agree": 1, "disagree": 0}, "mean_difference": -0.195, "mean_absolute_difference_as_percent_of_the_mean_size": 50.8, "mean_absolute_difference_in_changes_between_members_as_percent_of_their_mean_size": 30.8}}}, {"quantity": "the Fermi level's depth into the conduction band, in eV", "methods_and_checks": ["Plane-wave PAW calculations in VASP 6.6.1 (our patched build) of ordered supercells with the undoped lattice, on r²SCAN's structures (with rVV10 in a layered host), with no spin–orbit coupling. Our own script unfolds their bands onto the host's. The rise of the absorption edge, or of the Fermi level over the valence edge, missed our check: for 10 donors in oxides and GaN, HSE06's was always above the measured one, by a median of 0.24 eV, or 82%, and the meta-GGAs' by 0.23 to 0.29 eV. It had the right order in 39 of the 41 pairs of one lab's samples that differ by over 0.05 eV. Between two shapes of cell, for 120 donors and acceptors in r²SCAN, the dopant's effect on the Fermi level differed by a median of 0.006 eV (2% of its depth), and for one in ten by over 0.04 eV (9%). Its effect on the mass differed by under 4% of the mass for nine in ten."], "members": [{"member": "1.39% of the Zn sites (5.9×10²⁰ cm⁻³)", "note": "It lowers its site's symmetry to the point group m. Another site or form lies close, and the other methods might prefer it.", "r²SCAN": 0.752, "TASK": 0.716, "LAK": 0.732}, {"member": "2.78% of the Zn sites (1.2×10²¹ cm⁻³)", "note": "It lowers its site's symmetry to the point group m. Another site or form lies close, and the other methods might prefer it.", "HSE06": 1.018, "r²SCAN": 0.978, "TASK": 0.97, "LAK": 0.963}, {"member": "6.25% of the Zn sites (2.6×10²¹ cm⁻³)", "note": "It lowers its site's symmetry to the point group m. In HSE06, r²SCAN, TASK and LAK its effect on the Fermi level is uncertain. In HSE06, r²SCAN, TASK and LAK it mixes so much with the band that its mass is rough.", "HSE06": 1.311, "r²SCAN": 1.23, "TASK": 1.183, "LAK": 1.213}], "agreement": {"margin": 0.03, "all methods": {"on_each_member's_sign": {"agree": 3, "disagree": 0}, "on_each_pair's_order": {"agree": 3, "disagree": 0}}, "TASK against r²SCAN": {"on_each_member's_sign": {"agree": 3, "disagree": 0}, "on_each_pair's_order": {"agree": 3, "disagree": 0}, "mean_difference": -0.0303, "mean_absolute_difference_as_percent_of_the_mean_size": 3.1, "mean_absolute_difference_in_changes_between_members_as_percent_of_their_mean_size": 8.2}, "LAK against r²SCAN": {"on_each_member's_sign": {"agree": 3, "disagree": 0}, "on_each_pair's_order": {"agree": 3, "disagree": 0}, "mean_difference": -0.0173, "mean_absolute_difference_as_percent_of_the_mean_size": 1.8, "mean_absolute_difference_in_changes_between_members_as_percent_of_their_mean_size": 1.0}, "HSE06 against r²SCAN": {"on_each_member's_sign": {"agree": 2, "disagree": 0}, "on_each_pair's_order": {"agree": 1, "disagree": 0}, "mean_difference": 0.0605, "mean_absolute_difference_as_percent_of_the_mean_size": 5.5, "mean_absolute_difference_in_changes_between_members_as_percent_of_their_mean_size": 16.3}}}, {"quantity": "the electrons' optical mass, in free electron masses", "methods_and_checks": ["Plane-wave PAW calculations in VASP 6.6.1 (our patched build) of ordered supercells with the undoped lattice, on r²SCAN's structures (with rVV10 in a layered host), with no spin–orbit coupling. Our own script unfolds their bands onto the host's. The masses missed our check against measured plasma energies: for 10 pairs of host and dopant, HSE06's median error was 32%, and the meta-GGAs' 19 to 34%. In HSE06, Mo in In₂O₃ got no mass, and counts as a miss. P in Ge was within 1%, Sn in In₂O₃ about 10% too light, C in GaAs 45% too heavy, and Nb in SrTiO₃ 65% too light. Two labs' masses for Al in ZnO themselves differ by a factor of 1.8. Between two shapes of cell, for 120 donors and acceptors in r²SCAN, the dopant's effect on the Fermi level differed by a median of 0.006 eV (2% of its depth), and for one in ten by over 0.04 eV (9%). Its effect on the mass differed by under 4% of the mass for nine in ten."], "members": [{"member": "1.39% of the Zn sites (5.9×10²⁰ cm⁻³)", "note": "It lowers its site's symmetry to the point group m. Another site or form lies close, and the other methods might prefer it.", "r²SCAN": 0.419, "TASK": 0.419, "LAK": 0.422}, {"member": "2.78% of the Zn sites (1.2×10²¹ cm⁻³)", "note": "It lowers its site's symmetry to the point group m. Another site or form lies close, and the other methods might prefer it.", "HSE06": 0.476, "r²SCAN": 0.512, "TASK": 0.5, "LAK": 0.512}, {"member": "6.25% of the Zn sites (2.6×10²¹ cm⁻³)", "note": "It lowers its site's symmetry to the point group m. In HSE06, r²SCAN, TASK and LAK its effect on the Fermi level is uncertain. In HSE06, r²SCAN, TASK and LAK it mixes so much with the band that its mass is rough.", "HSE06": 0.623, "r²SCAN": 0.685, "TASK": 0.697, "LAK": 0.688}], "agreement": {"margin": 0.05, "all methods": {"on_each_member's_sign": {"agree": 3, "disagree": 0}, "on_each_pair's_order": {"agree": 3, "disagree": 0}}, "TASK against r²SCAN": {"on_each_member's_sign": {"agree": 3, "disagree": 0}, "on_each_pair's_order": {"agree": 3, "disagree": 0}, "mean_difference": 0.0, "mean_absolute_difference_as_percent_of_the_mean_size": 1.5, "mean_absolute_difference_in_changes_between_members_as_percent_of_their_mean_size": 9.0}, "LAK against r²SCAN": {"on_each_member's_sign": {"agree": 3, "disagree": 0}, "on_each_pair's_order": {"agree": 3, "disagree": 0}, "mean_difference": 0.002, "mean_absolute_difference_as_percent_of_the_mean_size": 0.4, "mean_absolute_difference_in_changes_between_members_as_percent_of_their_mean_size": 1.1}, "HSE06 against r²SCAN": {"on_each_member's_sign": {"agree": 2, "disagree": 0}, "on_each_pair's_order": {"agree": 1, "disagree": 0}, "mean_difference": -0.049, "mean_absolute_difference_as_percent_of_the_mean_size": 8.2, "mean_absolute_difference_in_changes_between_members_as_percent_of_their_mean_size": 15.0}}}, {"quantity": "the electrons' optical mass over that of the undoped host's rigid bands with as many, less one, in %", "methods_and_checks": ["Plane-wave PAW calculations in VASP 6.6.1 (our patched build) of ordered supercells with the undoped lattice, on r²SCAN's structures (with rVV10 in a layered host), with no spin–orbit coupling. Our own script unfolds their bands onto the host's. Between two shapes of cell, for 120 donors and acceptors in r²SCAN, the dopant's effect on the Fermi level differed by a median of 0.006 eV (2% of its depth), and for one in ten by over 0.04 eV (9%). Its effect on the mass differed by under 4% of the mass for nine in ten."], "members": [{"member": "1.39% of the Zn sites (5.9×10²⁰ cm⁻³)", "note": "It lowers its site's symmetry to the point group m. Another site or form lies close, and the other methods might prefer it.", "r²SCAN": 6.0, "TASK": 5.0, "LAK": 6.0}, {"member": "2.78% of the Zn sites (1.2×10²¹ cm⁻³)", "note": "It lowers its site's symmetry to the point group m. Another site or form lies close, and the other methods might prefer it.", "HSE06": 6.0, "r²SCAN": 9.0, "TASK": 9.0, "LAK": 9.0}, {"member": "6.25% of the Zn sites (2.6×10²¹ cm⁻³)", "note": "It lowers its site's symmetry to the point group m. In HSE06, r²SCAN, TASK and LAK its effect on the Fermi level is uncertain. In HSE06, r²SCAN, TASK and LAK it mixes so much with the band that its mass is rough.", "HSE06": 13.0, "r²SCAN": 17.0, "TASK": 25.0, "LAK": 19.0}], "agreement": {"margin": 8.0, "all methods": {"on_each_member's_sign": {"agree": 1, "disagree": 0, "too_close_to_tell": 2}, "on_each_pair's_order": {"agree": 1, "disagree": 0, "too_close_to_tell": 2}}, "TASK against r²SCAN": {"on_each_member's_sign": {"agree": 2, "disagree": 0, "too_close_to_tell": 1}, "on_each_pair's_order": {"agree": 1, "disagree": 0, "too_close_to_tell": 2}, "mean_difference": 2.33, "mean_absolute_difference_as_percent_of_the_mean_size": 28.1, "mean_absolute_difference_in_changes_between_members_as_percent_of_their_mean_size": null}, "LAK against r²SCAN": {"on_each_member's_sign": {"agree": 2, "disagree": 0, "too_close_to_tell": 1}, "on_each_pair's_order": {"agree": 1, "disagree": 0, "too_close_to_tell": 2}, "mean_difference": 0.667, "mean_absolute_difference_as_percent_of_the_mean_size": 6.2, "mean_absolute_difference_in_changes_between_members_as_percent_of_their_mean_size": null}, "HSE06 against r²SCAN": {"on_each_member's_sign": {"agree": 1, "disagree": 0, "too_close_to_tell": 1}, "on_each_pair's_order": {"agree": 0, "disagree": 0, "too_close_to_tell": 1}, "mean_difference": -3.5, "mean_absolute_difference_as_percent_of_the_mean_size": 26.9, "mean_absolute_difference_in_changes_between_members_as_percent_of_their_mean_size": null}}}, {"quantity": "the rise of the vertical absorption edge with electrons, at the undoped lattice, in eV", "methods_and_checks": ["Plane-wave PAW calculations in VASP 6.6.1 (our patched build) of ordered supercells with the undoped lattice, on r²SCAN's structures (with rVV10 in a layered host), with no spin–orbit coupling. Our own script unfolds their bands onto the host's. None of these functionals has the carriers' dynamical screening, which narrows a real doped crystal's gap, and only the hybrid has part of their exchange. The rise of the absorption edge, or of the Fermi level over the valence edge, missed our check: for 10 donors in oxides and GaN, HSE06's was always above the measured one, by a median of 0.24 eV, or 82%, and the meta-GGAs' by 0.23 to 0.29 eV. It had the right order in 39 of the 41 pairs of one lab's samples that differ by over 0.05 eV."], "members": [{"member": "1.39% of the Zn sites (5.9×10²⁰ cm⁻³)", "note": "It lowers its site's symmetry to the point group m. Another site or form lies close, and the other methods might prefer it.", "r²SCAN": 0.989, "TASK": 0.883, "LAK": 0.956}, {"member": "2.78% of the Zn sites (1.2×10²¹ cm⁻³)", "note": "It lowers its site's symmetry to the point group m. Another site or form lies close, and the other methods might prefer it.", "HSE06": 1.276, "r²SCAN": 1.389, "TASK": 1.268, "LAK": 1.358}, {"member": "6.25% of the Zn sites (2.6×10²¹ cm⁻³)", "note": "It lowers its site's symmetry to the point group m. In HSE06, r²SCAN, TASK and LAK its effect on the Fermi level is uncertain. In HSE06, r²SCAN, TASK and LAK it mixes so much with the band that its mass is rough.", "HSE06": 1.82, "r²SCAN": 1.96, "TASK": 1.775, "LAK": 1.931}], "agreement": {"margin": 0.03, "all methods": {"on_each_member's_sign": {"agree": 3, "disagree": 0}, "on_each_pair's_order": {"agree": 3, "disagree": 0}}, "TASK against r²SCAN": {"on_each_member's_sign": {"agree": 3, "disagree": 0}, "on_each_pair's_order": {"agree": 3, "disagree": 0}, "mean_difference": -0.137, "mean_absolute_difference_as_percent_of_the_mean_size": 9.5, "mean_absolute_difference_in_changes_between_members_as_percent_of_their_mean_size": 8.1}, "LAK against r²SCAN": {"on_each_member's_sign": {"agree": 3, "disagree": 0}, "on_each_pair's_order": {"agree": 3, "disagree": 0}, "mean_difference": -0.031, "mean_absolute_difference_as_percent_of_the_mean_size": 2.1, "mean_absolute_difference_in_changes_between_members_as_percent_of_their_mean_size": 0.4}, "HSE06 against r²SCAN": {"on_each_member's_sign": {"agree": 2, "disagree": 0}, "on_each_pair's_order": {"agree": 1, "disagree": 0}, "mean_difference": -0.126, "mean_absolute_difference_as_percent_of_the_mean_size": 7.6, "mean_absolute_difference_in_changes_between_members_as_percent_of_their_mean_size": 4.7}}}, {"quantity": "the lattice's mean linear strain over the dopants' density, in Å³", "methods_and_checks": ["r²SCAN in VASP 6.6.1 (our patched build): the stress of an ordered supercell, relaxed at the undoped lattice, over the host's stiffness. Against measured lattices, for 17 dopants in Si, Ge, diamond, GaAs, GaSb and two oxides, the median error in the strain over the dopants' density was 0.25 Å³, or 9%, with every sign right, which passed our check. In those oxides, Nb's in SrTiO₃ was 1% too large, and Sn's in In₂O₃ 37% too small. It has no layered host."], "members": [{"member": "1.39% of the Zn sites (5.9×10²⁰ cm⁻³)", "note": "It lowers its site's symmetry to the point group m. Another site or form lies close, and the other methods might prefer it.", "r²SCAN": 2.78}, {"member": "2.78% of the Zn sites (1.2×10²¹ cm⁻³)", "note": "It lowers its site's symmetry to the point group m. Another site or form lies close, and the other methods might prefer it.", "r²SCAN": 2.63}, {"member": "6.25% of the Zn sites (2.6×10²¹ cm⁻³)", "note": "It lowers its site's symmetry to the point group m. In HSE06, r²SCAN, TASK and LAK its effect on the Fermi level is uncertain. In HSE06, r²SCAN, TASK and LAK it mixes so much with the band that its mass is rough.", "r²SCAN": 1.31}]}]}